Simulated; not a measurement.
{"formula": "MgCdSn2As4", "space_group": "I-4", "property": "spin–orbit splittings at the band edges", "method": {"name": "r²SCAN with spin–orbit coupling", "program": "dft", "known_error": "In our tests on 11 semiconductors with no atom heavier than tellurium, r²SCAN's split-off energies were typically 5% under the measured ones (in Carrier and Wei, arXiv:cond-mat/0403409), while its gaps are usually too narrow, and its spin splittings have had only one test against measurement (Sakano et al., arXiv:1205.3005)."}, "notes": ["The bands, and so the gap, were made self-consistent with spin–orbit coupling, with no atom moved."], "caution": "The crystal's structure or ground state is in some doubt; see the notes after the results.", "values": {"r²SCAN_gap_without_the_coupling_eV": 0.56, "r²SCAN_gap_with_the_coupling_eV": 0.49, "valence_top_at": "Γ", "conduction_bottom_at": "Γ", "valence_split_off_energy_eV": 0.31, "valence_spin_splitting_meV": 1, "valence_spin_splitting_coefficient_α_eV_Å": 0.09, "conduction_spin_splitting_meV": 0, "conduction_spin_splitting_coefficient_α_eV_Å": 0.05}, "structure": {"cell": {"a": 6.095, "c": 11.903}, "sites": [["Mg", "2a", 0, 0, 0], ["Cd", "2c", 0, 0.5, 0.25], ["Sn", "2b", 0, 0, 0.5], ["Sn", "2d", 0, 0.5, 0.75], ["As", "8g", 0.2469, 0.252, 0.8765]], "relaxed_in": "r²SCAN+rVV10", "starting_structure": "a calculated one from the Open Quantum Materials Database"}, "ground_state": {"method": "r²SCAN+rVV10", "program": "dft", "energy_above_hull_meV_per_atom": 0, "magnetic_order": "none"}, "notes_on_the_results": {"notes": ["Without the coupling, the valence edge at Γ has three levels within 77 meV. With it, the second pair of levels there lies 53 meV lower than the first, and the third 339 meV lower. That fits one threefold level which the crystal field has split, with a split-off energy of 307 meV, though the levels' orbitals weren't examined.", "Without the coupling, the conduction edge isn't a threefold level that lies clear of the other bands, so it gets no split-off energy.", "Spins at the valence edge: the band's two branches lie within 1 meV of each other. Near Γ they part by 2αk, with a linear coefficient α of 0.09 eV Å across [0 0 1] and next to nothing along it. The spins turn the opposite way to k as k goes round the point, in Dresselhaus's pattern. Their component along any one axis makes up at most 50% of their squared length, with each direction of k weighted by its splitting squared.", "Spins at the conduction edge: the band's two branches lie within 1 meV of each other. Near Γ they part by 2αk, with a linear coefficient α of 0.05 eV Å across [0 0 1] and next to nothing along it. The spins turn the opposite way to k as k goes round the point, in Dresselhaus's pattern. Their component along any one axis makes up at most 50% of their squared length, with each direction of k weighted by its splitting squared.", "The remaining notes are on the crystal's structure and ground state.", "At its size, the gap in r²SCAN+rVV10 is typically 20 to 40% too narrow, by our tests, and can be under half the real one."]}, "run_times": {"this_property": ["r²SCAN single point, 2 runs (8 atoms): 8 s (4×4×4 k-mesh) and 16 s (200 k-points) on 4 vCPUs (AMD EPYC).", "r²SCAN single point with band energies, 2 runs (8 atoms, 5×5×5 k-mesh): 13 s (bands at 3 k-points) and 27 s (bands at 97 k-points) on 4 vCPUs (AMD EPYC).", "r²SCAN+SOC single point with band energies (8 atoms, 75 k-points, with a search for the band edges): 90 s on 16 vCPUs (AMD EPYC).", "Together these used 28 vCPU-minutes."]}}